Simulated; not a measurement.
{"formula": "SiO2", "space_group": "I-43m", "property": "relaxed structure and formation energy", "method": {"name": "r²SCAN", "program": "dft", "known_error": "On oxides and halides in our tests, it missed measured formation enthalpies by 0.07 eV per atom and volumes by 1% on average. Its competing phases and elements may have used any of our builds. Put on one zero, their energies agreed within 0.13 meV per atom in nine of ten, but about one magnetic run in fifty ended in another state."}, "notes": ["The hull is built from a list of measured and predicted phases of these elements, in the same method. Most of those were relaxed by a learned potential and then loosely by DFT, which in a few left the potential's cell as it was.", "A crystal with this formula and space group has been made, but this one began from another, predicted structure, and needn't have the same arrangement of atoms.", "The formation energy is relative to diamond Si and O₂ molecules.", "The gap in r²SCAN is typically 20 to 30% too narrow, by our tests."], "structure": {"cell": {"a": 8.773}, "sites": [["Si", "12d", 0.25, 0.5, 0], ["O", "24g", 0.1452, 0.1452, 0.4596]], "relaxed_in": "r²SCAN", "before_relaxation": {"source": "a calculated one from the Open Quantum Materials Database", "space_group": "I-43m", "cell": {"a": 8.516}, "sites": [["Si", "12d", 0.25, 0.5, 0], ["O", "24g", 0.142, 0.142, 0.4332]]}}, "values": {"formation_energy_eV_per_atom": -3.006, "energy_above_hull_meV_per_atom": 16, "cohesive_energy_eV_per_atom": 6.46, "band_gap_eV": 6.52, "gap_is_direct": false, "least_direct_gap_eV": 6.68, "density_g_per_cm3": 1.77, "volume_Å3_per_atom": 18.76, "magnetic_order": "none", "dimensions_of_bonding": 3, "is_polar": false, "nearest_neighbours_Å": {"Si–O": 1.61}, "neighbours": {"Si": "4 O at 1.61 Å [SiO₄ tetrahedron]", "O": "2 Si at 1.61 Å (149° apart)"}, "shortest_distances_of_other_pairs_Å": {"Si–Si": 3.1}, "lowest_mixture_of_other_formulas": [{"formula": "Si6O13", "space_group": "C2/m", "share_of_atoms": 0.745, "formation_energy_eV_per_atom": -2.693, "structure_is_from": "the Materials Project"}, {"formula": "Si5O8", "space_group": "P1", "share_of_atoms": 0.255, "formation_energy_eV_per_atom": -2.453, "structure_is_from": "the Materials Project"}], "energy_above_that_mixture_meV_per_atom": -374}, "measured": ["Measured on SiO2 (phase not stated): band gap 9.0 eV (indirect).", "Measured on SiO2 (quartz, P3121): band gap 9.0 eV (approximate).", "Measured on SiO2 (amorphous): cohesive energy 1851.5 kJ/mol (298 K, enthalpy of atomisation from thermochemical data).", "Measured on SiO2 (phase not stated): cohesive energy 1864.9 kJ/mol (enthalpy of atomisation at 298 K).", "Measured on SiO2 (phase not stated): cohesive energy 6.43 eV per atom (heats of formation).", "Measured on SiO2 (amorphous, fused quartz glass): density 2.2 g/cm³ (293 K).", "Measured on SiO2 (phase not stated): density 2.6 g/cm³ (298 K).", "Measured on SiO2 (hexagonal): density 2650 kg/m³ (298 K).", "Measured on SiO2 (alpha quartz, P3121): formation enthalpy -3.1471 eV/atom.", "Measured on SiO2 (α-tridymite): formation enthalpy -909.06 kJ/mol, or -3.1406 eV/atom (298 K).", "Measured on SiO2 (alpha quartz, P3121): formation enthalpy -910.7 kJ/mol, or -3.146 eV/atom (single crystal, 298.15 K).", "Measured on SiO2 (P42/mnm): optical gap 8.75 eV (single crystal, 290 K, optical absorption threshold).", "Measured on SiO2 (P3221): optical gap 8.5 eV (the onset of absorption, not the exciton's peak, at 80 K, by optical absorption, on a single crystal).", "Measured on SiO2 (P3221): volume 12.56 Å³/atom (diffraction)."], "notes_on_the_results": {"notes": ["DFT reaches this structure both by itself and after a learned potential has taken the relaxation's first steps. No distortion of lower symmetry was looked for, except any that an order of spins or orbitals brings, so the crystal may be unstable against one.", "Through its 4 O, Si shares corners with 4 Si (Si–O–Si 149°).", "The crystal lies 16 meV per atom above another structure of this formula, a measured one (COD 9005017) in space group P3_221. That structure has a formation energy of −3.021 eV per atom and 12.6 Å³ per atom, and is listed with 9 atoms in its primitive cell. On its own mesh of k-points, that structure's gap is 6.6 eV in r²SCAN.", "No moments survive from a start with parallel spins.", "The band gap is indirect, from H to Γ. The least direct gap lies at Γ."]}, "run_times": {"relaxation_and_ground_state": ["The learned potential PET-MAD, first guess at the structure, which DFT may not use (18 atoms): 11 s on 4 vCPUs (AMD EPYC).", "r²SCAN single point, 3 runs (18 atoms): from 9 s (5×5×5 k-mesh) to 12 s (3×3×3 k-mesh, spin-polarised) on 4 vCPUs (Intel Xeon), summing to 31 s.", "r²SCAN relaxation, 2 runs (18 atoms, 3×3×3 k-mesh): 12 s (7 steps) and 13 s (6 steps) on 4 vCPUs (Intel Xeon).", "r²SCAN single point with band energies, 2 runs (18 atoms, 3×3×3 k-mesh): 8 s (bands at 4 k-points) and 15 s (bands at 20 k-points) on 4 vCPUs (Intel Xeon).", "Together these used 6.0 vCPU-minutes."]}}